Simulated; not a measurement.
{"property": "adsorption energy", "adsorbate": "HNEtMe", "adsorbate_name": "ethylmethylamine", "adsorbate_formula": "C3H9N", "surface": "bare CoSi₂(111), ending in a Si–Co–Si trilayer", "series": ["Adsorption of the secondary amines on bare CoSi₂(111), ending in a Si–Co–Si trilayer, changing the alkyl groups", "Adsorption of HNEtMe on bare silicides and aluminides, changing the compound"], "definition": "The energy of the slab with one adsorbate, less those of the relaxed clean slab and the free adsorbate, so that a negative one means binding. It has no zero-point, thermal or spin–orbit term.", "method": "Plane-wave PAW DFT, with a dipole correction and Gaussian smearing of 0.2 eV, extrapolated to none. r²SCAN+rVV10 relaxed the slabs at a cutoff of 570 eV with a shifted 3×3 mesh. rev-vdW-DF2 and vdW-DF2 each relaxed the lowest structure and its references again, with no search of its own (so a looser form may be lower in it) and with the slab scaled to its own lattice, at 510 eV (570 for vdW-DF2). The free adsorbate is in a box, at Γ with 0.01 eV of smearing, relaxed from a conformer that the learned potential OrbMol chose. The DFT code's cutoffs are the middle of a smooth edge, and its single points have its search for lower electronic states. The slab's runs have no spin.", "slab": "The slab was cut from the bulk crystal, with 3 Si–Co–Si trilayers. The lowest is held at the bulk's places. Its cell has 54 Si and 27 Co, and one adsorbate on one side, which is 0.91 per nm².", "search": "The learned potential PET-MAD with D3 and another learned potential proposed poses from 240 starts and 48 further moves. DFT took a few steps in 10 trials, and went on to relax 4. The search was for the whole molecule, and didn't look for its reactions, whose products may lie much lower. Starts were put in contact, so a barrier may lie between the gas and a structure here.", "known_errors": "This sort of face wasn't checked against measurements. On others r²SCAN+rVV10 mostly bound small adsorbates too strongly, with mean errors of 23% for atoms, radicals and CO on bare metals, 31% for other molecules there and 41% on bare conducting compounds. Against the RPA on its own structures, on Cu, Ru, Mo and TiN, r²SCAN+rVV10 bound molecules more strongly by 0.42 eV on average (44%, in 38 cases), and atoms and radicals by 0.45 eV (12%, in 17). rev-vdW-DF2 did so by 21% and 13%. In 70 random cases, two searches that were at least as thorough as this one differed by over 0.05 eV in five (by up to 1.2 eV, or about 50%), and in a sixth only one of them found a minimum with the molecule whole. So a lower structure is missed in a few per cent or more. In 25 cases, 1.3 to 2 times the area moved the energy by 0.02 eV on average (1%), and 0.19 at most. On ten metallic faces two more held layers moved CO's and O's energies by 0.06 eV on average (2%), and by 0.13 at most.", "adsorption_energy_eV": {"r²SCAN+rVV10": -1.57, "rev-vdW-DF2": -1.36, "vdW-DF2": -0.85}, "agreement": "The 3 functionals agree on the sign. They span 0.72 eV, or 46% of r²SCAN+rVV10's value.", "log10_of_the_desorption_rate_per_s": {"about": "Only an estimate, which takes the binding energy for the barrier. Its prefactor of 1e16 per second is assumed, and could be off by two or three powers of ten. Each 0.1 eV of error in the energy is about another, and r²SCAN+rVV10 mostly binds too strongly, so the true rate is probably higher, and may lie outside the range. A reaction may come first.", "150 °C": {"r²SCAN+rVV10": -3, "range_over_the_functionals": [-3, 6]}, "300 °C": {"r²SCAN+rVV10": 2, "range_over_the_functionals": [2, 9]}}, "in_r²SCAN+rVV10": {"geometry": {"about": "A bond here is a distance within 0.4 Å of the sum of two covalent radii, or 0.3 Å with H.", "binding": "Its N is bonded to 1 Si of the surface.", "bonds_to_the_surface": {"adsorbate N (which had bonds to 2 C and 1 H) to surface Si": {"ang": [1.96], "bond_index_ICOBI": [0.54]}}, "height_of_its_lowest_N_over_the_outermost_Si_ang": 1.92, "its_most_changed_bonds_free_and_adsorbed_ang": {"C–N": [[1.455, 1.501], [1.452, 1.486]], "C–H": [[1.106, 1.09], [1.103, 1.09], [1.095, 1.091], [1.09, 1.086]], "N–H": [[1.014, 1.024]]}, "angles_free_and_adsorbed_deg": {"at its bonded N": [[108.9, 109.5, 112.6], [107.3, 108.6, 110.8]]}, "largest_move_in_the_slab_but_for_H_ang": {"Co": 0.11}, "shortest_distance_to_its_periodic_images_ang": 7.16}, "parts_of_the_energy_eV": {"straining_the_slab": 0.06, "straining_the_adsorbate": 0.17, "joining_the_two_in_those_shapes": -1.8}, "rVV10's_term_within_the_whole_eV": -0.37, "bader_charges_e": {"net_on_the_adsorbate's_atoms": -0.02, "at_its_closest_bonds_before_and_after": {"adsorbate N (which had bonds to 2 C and 1 H)": [-1.03, -1.27], "surface Si": [0.41, 0.85]}}, "dipole_of_the_free_adsorbate_debye": 0.9, "work_function_clean_and_covered_eV": [5.33, 3.96], "other_relaxed_structures": [{"binding": "Its N is bonded to 1 Si of the surface.", "closest_bonds": ["adsorbate N (which had bonds to 2 C and 1 H) to surface Si, 1.99 Å"], "energy_from_the_same_zero_eV": -1.51}, {"binding": "Its N is bonded to 1 Co of the surface.", "closest_bonds": ["adsorbate N (which had bonds to 2 C and 1 H) to surface Co, 2.11 Å"], "energy_from_the_same_zero_eV": -0.98}], "structure": {"about": "In Å, from the slab's nearest atom, with z along the outward normal.", "cell_ang": [[11.259, 0.0, 0.0], [-5.629, 9.75, 0.0], [0.0, 0.0, 29.0]], "adsorbate": ["C 0.75 -1.62 3.77", "C 1.08 -0.72 2.60", "N -0.16 -0.18 1.95", "C -0.65 1.03 2.66", "H 1.68 -1.98 4.22", "H 0.19 -2.49 3.42", "H 0.18 -1.11 4.54", "H 1.68 0.15 2.88", "H 1.64 -1.27 1.84", "H -0.88 -0.91 2.01", "H 0.01 1.86 2.40", "H -1.66 1.26 2.33", "H -0.62 0.86 3.73"], "nearest_atoms_of_the_slab": ["Si 0.00 0.00 0.00", "Si 1.88 -3.27 -0.01", "Co -1.88 1.08 -0.72", "Si 3.76 0.00 0.02", "Si -1.88 3.25 -0.02", "Co 0.01 -2.18 -0.71", "Si -1.85 -3.26 0.03", "Si 1.90 -1.09 -1.39", "Si 1.89 3.24 0.04", "Co 3.76 -2.17 -0.60", "Si -3.75 0.01 0.01", "Co 1.88 1.08 -0.66", "Si -1.88 -1.10 -1.39", "Si 0.02 2.18 -1.39", "Co 0.01 4.34 -0.60"]}}, "as_the_other_functionals_relaxed_it": {"rev-vdW-DF2": {"lattice_longer_by_percent": 0.8, "bond_from_its_N_to_Si_ang": 1.99}, "vdW-DF2": {"lattice_longer_by_percent": 3.1, "bond_from_its_N_to_Si_ang": 2.1}}, "orbital_levels_from_the_vacuum_eV": {"about": "An empty level within 1.2 eV of the vacuum is left out.", "r²SCAN+rVV10": {"free_adsorbate": {"highest_filled": -5.27}}}, "runs_below": "They are those on the slab with its adsorbate, and any that ran out of memory. The references' had like inputs, and are left out with their warnings. The first steps were stopped after six on purpose, which the DFT code can call a failure.", "run_times": ["relaxations with a learned potential, and not DFT (94 atoms): 19 s on one shared H100.", "search for poses with the learned potential PET-MAD-S 1.6.0 and D3 (94 atoms): 1,885 s on 16 vCPUs (AMD EPYC).", "r²SCAN+rVV10 first steps from several poses in the DFT code, 3 runs (94 atoms): 711 to 1,196 s each on 8 vCPUs (AMD EPYC).", "r²SCAN+rVV10 relaxation, 4 runs (94 atoms): 106 to 1,446 s each on 8 vCPUs (AMD EPYC, Intel Xeon).", "r²SCAN+rVV10 single point, 3 runs (94 atoms): 394 to 1,259 s each on 8 vCPUs (AMD EPYC, Intel Xeon).", "rev-vdW-DF2 relaxation (94 atoms): 1,264 s on 8 vCPUs (Intel Xeon).", "rev-vdW-DF2 single point (94 atoms): 104 s on 8 vCPUs (AMD EPYC).", "vdW-DF2 relaxation (94 atoms): 1,139 s on 8 vCPUs (Intel Xeon).", "vdW-DF2 single point (94 atoms): 96 s on 8 vCPUs (AMD EPYC)."]}